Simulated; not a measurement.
{"formula": "Pd3AuBi8", "space_group": "R-3", "property": "plasma frequency and Fermi velocity", "method": {"name": "r²SCAN+rVV10", "program": "The DFT code and BoltzTraP2 26.3.1", "known_error": "In our tests on 28 metals, its plasma frequencies missed the measured ones by 13% in the median and were mostly too high, most of all in the magnets Fe and FeSn, at 1.7 and 2.6 times the measured."}, "notes": ["BoltzTraP2 interpolated the bands from 6580 irreducible k-points. The sums over the Fermi surface are at 300 K, without spin–orbit coupling. The plasma frequency is Drude's, unscreened. All electrons are taken to have one mean free path λ, which isn't calculated. Correlations that make electrons heavier are left out."], "values": {"plasma_frequency_eV": 3.91, "rms_fermi_velocity_1e5_m_per_s": 6.14, "resistivity_times_mean_free_path_1e-16_ohm_m2": 21.0, "lowest_plasma_frequency_eV": 3.89, "highest_plasma_frequency_eV": 3.95, "resistivity_times_mean_free_path_along_best_axis_1e-16_ohm_m2": 21.0, "resistivity_times_mean_free_path_along_worst_axis_1e-16_ohm_m2": 21.0}, "structure": {"cell": {"a": 9.572, "c": 11.803}, "sites": [["Pd", "9d", 0.5, 0, 0.5], ["Au", "3b", 0, 0, 0.5], ["Bi", "6c", 0, 0, 0.13], ["Bi", "18f", 0.008, 0.26, 0.6264]], "relaxed_in": "r²SCAN+rVV10", "starting_structure": "a calculated one, made by putting other elements into a structure from the Materials Project or the Crystallography Open Database and relaxing it with the learned potential PET-OMat"}, "ground_state": {"method": "r²SCAN+rVV10", "program": "dft", "energy_above_hull_meV_per_atom": 18, "magnetic_order": "none"}, "notes_on_the_results": {"notes": ["The plasma frequency is 3.89 eV in the ab plane and 3.95 along c, with a root mean square of 3.91. On their own k-mesh, these sums have 0.40 states per eV and atom at the Fermi level."]}, "run_times": {"this_property": ["r²SCAN+rVV10 single point with band energies, 17 runs (12 atoms, 128 k-points): from 9 s (bands at 46 k-points) to 60 s (bands at 1,097 k-points) on 16 vCPUs (AMD EPYC), summing to 11 min.", "BoltzTraP2, band interpolation and Boltzmann transport, 5 runs (12 atoms, 6 bands): from 4 s (46 irreducible k-points) to 27 s (2,300 irreducible k-points) on 4 vCPUs (AMD EPYC), summing to 48 s.", "BoltzTraP2, band interpolation and Boltzmann transport (12 atoms, 6 bands, 6,580 irreducible k-points): 1.9 min on 32 vCPUs (Intel Xeon).", "Together these used 4.0 vCPU-hours."]}}